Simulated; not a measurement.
{"material": "amorphous SiO₂/largely crystalline HfO₂ with an oxide layer of 75% Zr and 25% Sr", "family": "dipole layers between amorphous silica and largely crystalline hafnia", "design": {"dopant": "Sr", "codopant": "Zr", "share": 75}, "added_cations_1e14_per_cm2": {"Sr": 1.81, "Zr": 5.44}, "method": "Learned potentials made this structure. NEP89 quenched the two films, and PET-MAD relaxed them, and then, with every mass set to 25 u, melted the middle of the stack at 5000 K, held it at 3200 K for 4.5 ps, cooled it to 1400 K in 9 ps and then to 100 K, and relaxed it. r²SCAN at 500 eV (PAW, Γ point, dipole correction) then relaxed it for up to 12 steps, towards 0.12 eV/Å. Atoms tagged 0 stayed where the potentials put them, and those tagged 2 moved as one body. The undoped stacks' and crystalline oxides' values were calculated beforehand in the DFT code, with the same PAW files. A threshold shift is the vacuum step of a blank, which is the same stack with a layer of HfO₂, less this stack's.", "check_against_measurements": "This method missed its check: for six elements, differences between mean shifts were 0.32 V off, where 0.25 was allowed and predicting no change gives 0.44. That supports a large change's direction, and not its size. The other quantities are unchecked. Measured with Sr alone, in other stacks: the most negative of five caps of unknown dose (Kirsch et al., Applied Physics Letters, 2008), whose shifts were 0.25 to 0.6 V in size (Sivasubramani et al., VLSI Symposium 2007). No measured shift was compared for Zr.", "limits": "There is no silicon channel, gate metal or fixed charge, and the layer was put at the interface by hand. The potentials have no explicit long-range electrostatics. PET-MAD's energies favour large dipoles more than r²SCAN's do, so it probably exaggerates differences between layers. The slab's free faces can set its gap. The melt's height is fixed by an assumed volume for each oxide, which the added thickness mostly repeats.", "note": "This is one small glass. Its step scatters from glass to glass by 0.6 to 1.2 V, depending on the layer, so only the mean of many is a prediction. A state's shares are as the DFT code divides it among the atoms, and another division would give other shares.", "zero_of_the_shifts": "The blank only adds HfO₂ to HfO₂, which should shift nothing, yet its vacuum step lies 0.26 ± 0.05 V from that of the stack with no layer, for an unknown cause. So the zero of these shifts is unsure by about that much, and those from the blank were mostly more negative than the measured ones.", "threshold_shift_of_all_cells_V": {"mean": -0.429, "standard_error": 0.064, "cells": 127, "mean_from_the_stack_with_no_layer": -0.161}, "r2SCAN": {"vacuum_step_hafnia_less_silica_eV": 0.87, "slab_gap_eV": 2.471, "highest_filled_state_shares": {"O": 0.96, "Si": 0.0, "Hf": 0.04, "Zr": 0.0, "Sr": 0.0}, "lowest_empty_state_shares": {"O": 0.49, "Si": 0.51, "Hf": 0.0, "Zr": 0.0, "Sr": 0.0}, "threshold_shift_V": -1.877, "largest_force_left_eV_per_angstrom": 0.102, "dopants": {"Sr": {"effective_coordination_number": 4.94, "oxygen_bond_angstrom": 2.446, "share_of_its_oxygens_on_Si": 0.25, "share_of_its_oxygens_on_Hf": 0.75}, "Zr": {"effective_coordination_number": 5.0, "oxygen_bond_angstrom": 2.062, "share_of_its_oxygens_on_Si": 0.22, "share_of_its_oxygens_on_Hf": 0.78}}, "Si_O_Si_bridges": 43, "oxygens_on_one_Si": 9, "O_O_bonds": 0}, "structure_from_the_learned_potentials": {"cell_angstrom": [10.5, 10.5, 29.0], "elements": "O Si O Si O O O O O O Si O Si O O O O Si O Si O O O Si O O Si O O O O Si Si Si O O Si O Si O O O O O O O Si Si Si O Si O Si Si O Si O O O O Si O Si Si O O O O O O Si O O Hf O O Hf Hf Hf Hf O Hf O O Hf O Hf Hf Hf Hf O Hf O O O Hf O O Hf Hf O O O O O O O O O O O Hf Hf O O O O O Hf O Hf Hf O Hf Hf O O O Hf O O O O O O O Hf O O O O O O O Zr O O Zr O O Sr Zr O Sr Zr Zr O O O O Zr O O O O O", "tags": "0111001110100100101001000110011000001110001100011101000001111011111110112112122221121222211112211221122221221212112122212112111222211211111212111111111111111111111111", "positions_angstrom": [[3.092, 1.121, 7.476], [2.742, 9.583, 13.765], [5.433, 5.758, 9.515], [5.953, 9.13, 10.808], [2.183, 6.984, 5.685], [3.866, 6.94, 7.725], [1.556, 2.294, 9.363], [0.393, 6.004, 10.495], [2.491, 9.587, 12.134], [9.058, 6.115, 8.394], [3.086, 10.393, 10.868], [5.565, 9.463, 7.318], [1.804, 0.98, 8.441], [0.106, 4.279, 8.611], [3.583, 2.873, 5.662], [0.832, 9.074, 6.323], [0.495, 2.092, 11.779], [8.568, 6.41, 6.884], [2.11, 10.299, 9.537], [7.041, 9.083, 7.879], [3.903, 4.361, 7.959], [2.961, 7.996, 14.226], [1.005, 6.893, 7.996], [4.42, 4.039, 6.445], [9.868, 6.897, 5.994], [7.319, 5.59, 11.505], [7.729, 2.395, 13.997], [9.535, 0.22, 5.315], [8.294, 2.97, 7.944], [0.225, 4.784, 16.63], [3.086, 1.5, 11.305], [8.001, 0.454, 5.848], [0.483, 0.132, 6.05], [3.167, 1.306, 5.871], [6.786, 10.088, 5.11], [8.024, 4.979, 6.261], [1.881, 5.588, 11.154], [4.683, 5.268, 11.974], [8.108, 4.244, 11.887], [7.524, 7.674, 7.125], [7.779, 2.079, 5.669], [0.487, 0.898, 7.497], [6.94, 9.048, 9.487], [2.796, 5.244, 14.857], [7.997, 10.326, 7.377], [5.934, 3.531, 6.651], [3.774, 6.914, 6.081], [9.149, 3.776, 8.985], [1.821, 2.47, 10.952], [4.557, 9.892, 10.425], [7.532, 3.424, 6.593], [5.658, 7.632, 11.302], [3.947, 5.738, 8.832], [5.308, 9.598, 5.72], [4.627, 8.132, 5.369], [0.841, 7.464, 6.472], [4.285, 0.281, 5.303], [9.123, 1.76, 13.484], [6.576, 9.864, 12.094], [1.629, 10.292, 14.671], [10.341, 2.776, 13.116], [4.343, 5.45, 5.617], [0.13, 5.933, 8.923], [5.739, 6.027, 11.122], [8.532, 3.627, 10.392], [2.805, 6.018, 9.903], [0.914, 3.06, 14.252], [2.126, 4.0, 11.346], [7.986, 3.518, 15.095], [1.712, 0.873, 5.238], [2.137, 6.553, 14.135], [7.096, 3.224, 12.671], [3.699, 3.082, 21.883], [6.355, 9.649, 18.879], [3.884, 2.872, 15.783], [8.9, 8.329, 23.838], [4.804, 1.395, 16.985], [10.196, 3.078, 23.466], [2.285, 8.33, 22.365], [4.948, 3.078, 23.468], [6.42, 10.078, 22.076], [1.052, 10.414, 16.63], [8.356, 10.143, 18.558], [8.949, 6.577, 21.88], [9.876, 10.177, 19.86], [8.899, 1.331, 23.838], [10.196, 6.577, 23.466], [10.198, 10.077, 23.467], [7.533, 1.328, 22.362], [6.847, 7.004, 15.837], [6.778, 7.996, 17.613], [1.51, 3.062, 19.225], [8.768, 6.471, 15.839], [8.948, 10.077, 21.881], [3.65, 8.331, 23.841], [0.212, 7.012, 16.68], [2.582, 8.284, 20.272], [3.65, 4.835, 23.842], [2.284, 4.831, 22.366], [6.994, 6.397, 19.183], [7.734, 8.92, 14.924], [0.84, 4.828, 23.888], [3.65, 1.331, 23.84], [8.9, 4.83, 23.839], [1.171, 6.58, 22.077], [1.245, 6.603, 18.521], [8.95, 3.078, 21.88], [6.093, 8.327, 23.886], [1.123, 10.132, 18.751], [6.422, 3.078, 22.077], [3.229, 0.049, 17.173], [4.948, 10.077, 23.467], [4.768, 4.728, 16.931], [7.031, 8.232, 20.19], [6.092, 1.328, 23.889], [6.826, 5.428, 17.344], [1.171, 3.078, 22.079], [1.171, 10.08, 22.078], [7.534, 4.828, 22.362], [4.928, 0.703, 19.037], [2.283, 1.329, 22.366], [10.37, 6.384, 19.945], [5.581, 3.039, 17.7], [7.533, 8.329, 22.363], [3.052, 10.126, 19.441], [5.336, 8.267, 15.187], [7.519, 1.457, 20.301], [3.699, 10.079, 21.882], [4.947, 6.577, 23.466], [6.42, 6.578, 22.075], [3.7, 6.581, 21.882], [9.976, 8.892, 16.842], [10.196, 8.31, 20.274], [0.842, 8.328, 23.89], [10.384, 1.69, 19.82], [2.562, 1.542, 20.153], [8.784, 2.951, 19.774], [5.08, 5.597, 19.256], [7.555, 4.699, 20.234], [0.842, 1.327, 23.89], [10.435, 4.274, 19.742], [6.092, 4.827, 23.888], [1.873, 8.397, 16.663], [4.446, 8.726, 18.625], [8.68, 4.498, 16.652], [5.62, 5.426, 15.228], [3.833, 6.581, 17.268], [8.425, 10.089, 16.463], [6.65, 1.299, 14.458], [1.985, 6.347, 12.521], [5.187, 3.056, 20.006], [1.808, 3.609, 16.027], [8.501, 3.007, 17.862], [4.593, 3.734, 13.598], [3.836, 8.441, 16.595], [3.214, 6.474, 19.379], [9.007, 6.333, 18.528], [9.541, 4.187, 12.647], [2.846, 4.154, 17.857], [0.713, 6.823, 14.789], [6.142, 9.845, 14.04], [9.812, 0.829, 16.093], [1.362, 2.102, 17.34], [6.273, 0.041, 16.833], [2.41, 4.824, 20.279], [4.163, 10.331, 14.059]]}, "structure_after_r2SCAN": {"cell_angstrom": [10.5, 10.5, 29.0], "elements": "O Si O Si O O O O O O Si O Si O O O O Si O Si O O O Si O O Si O O O O Si Si Si O O Si O Si O O O O O O O Si Si Si O Si O Si Si O Si O O O O Si O Si Si O O O O O O Si O O Hf O O Hf Hf Hf Hf O Hf O O Hf O Hf Hf Hf Hf O Hf O O O Hf O O Hf Hf O O O O O O O O O O O Hf Hf O O O O O Hf O Hf Hf O Hf Hf O O O Hf O O O O O O O Hf O O O O O O O Zr O O Zr O O Sr Zr O Sr Zr Zr O O O O Zr O O O O O", "tags": "0111001110100100101001000110011000001110001100011101000001111011111110112112122221121222211112211221122221221212112122212112111222211211111212111111111111111111111111", "positions_angstrom": [[3.092, 1.121, 7.476], [2.676, 9.583, 13.708], [5.473, 5.778, 9.409], [5.986, 9.022, 10.823], [2.183, 6.984, 5.685], [3.866, 6.94, 7.725], [1.441, 2.245, 9.399], [0.399, 5.845, 10.432], [2.377, 9.568, 12.075], [9.058, 6.115, 8.394], [3.082, 10.283, 10.818], [5.565, 9.463, 7.318], [1.804, 0.98, 8.441], [0.138, 4.256, 8.42], [3.583, 2.873, 5.662], [0.832, 9.074, 6.323], [0.635, 1.965, 11.889], [8.568, 6.41, 6.884], [2.122, 10.247, 9.462], [7.041, 9.083, 7.879], [3.903, 4.361, 7.959], [2.908, 7.999, 14.156], [1.005, 6.893, 7.996], [4.42, 4.039, 6.445], [9.868, 6.897, 5.994], [7.5, 5.352, 11.205], [7.774, 2.374, 13.983], [9.535, 0.22, 5.315], [8.294, 2.97, 7.944], [0.166, 4.826, 16.606], [3.167, 1.41, 11.158], [8.001, 0.454, 5.848], [0.483, 0.132, 6.05], [3.167, 1.306, 5.871], [6.786, 10.088, 5.11], [8.024, 4.979, 6.261], [1.881, 5.513, 11.13], [4.877, 5.123, 11.852], [8.262, 4.059, 11.781], [7.524, 7.674, 7.125], [7.779, 2.079, 5.669], [0.487, 0.898, 7.497], [6.951, 9.058, 9.478], [2.725, 5.277, 14.836], [7.997, 10.326, 7.377], [5.934, 3.531, 6.651], [3.774, 6.914, 6.081], [9.373, 3.47, 8.96], [1.878, 2.387, 10.98], [4.511, 9.633, 10.432], [7.532, 3.424, 6.593], [5.936, 7.49, 11.3], [3.947, 5.738, 8.832], [5.308, 9.598, 5.72], [4.627, 8.132, 5.369], [0.841, 7.464, 6.472], [4.285, 0.281, 5.303], [9.176, 1.71, 13.522], [6.543, 9.842, 12.079], [1.589, 10.297, 14.636], [10.42, 2.694, 13.171], [4.343, 5.45, 5.617], [0.104, 5.884, 8.867], [5.918, 5.897, 10.998], [8.848, 3.287, 10.396], [2.833, 6.003, 9.921], [0.961, 3.006, 14.315], [2.181, 3.931, 11.302], [7.956, 3.552, 15.037], [1.712, 0.873, 5.238], [2.067, 6.566, 14.1], [7.201, 3.123, 12.588], [3.583, 3.076, 21.864], [6.28, 9.707, 18.91], [3.839, 2.907, 15.808], [8.784, 8.323, 23.819], [4.728, 1.438, 17.044], [10.08, 3.072, 23.447], [2.169, 8.324, 22.346], [4.832, 3.072, 23.449], [6.304, 10.072, 22.057], [0.99, 10.427, 16.608], [8.301, 10.114, 18.552], [8.833, 6.571, 21.861], [9.807, 10.161, 19.865], [8.783, 1.325, 23.819], [10.08, 6.571, 23.447], [10.082, 10.071, 23.448], [7.417, 1.322, 22.343], [6.799, 7.077, 15.869], [6.687, 8.024, 17.642], [1.381, 3.049, 19.266], [8.71, 6.505, 15.848], [8.832, 10.071, 21.862], [3.534, 8.325, 23.822], [0.155, 7.046, 16.622], [2.493, 8.276, 20.241], [3.534, 4.829, 23.823], [2.168, 4.825, 22.347], [6.933, 6.424, 19.195], [7.655, 8.95, 14.947], [0.724, 4.822, 23.869], [3.534, 1.325, 23.822], [8.784, 4.824, 23.82], [1.055, 6.574, 22.058], [1.155, 6.623, 18.483], [8.834, 3.072, 21.861], [5.977, 8.321, 23.867], [1.039, 10.136, 18.724], [6.306, 3.072, 22.058], [3.152, 0.059, 17.139], [4.832, 10.071, 23.448], [4.751, 4.796, 17.018], [6.948, 8.259, 20.192], [5.976, 1.322, 23.87], [6.798, 5.46, 17.35], [1.055, 3.072, 22.06], [1.055, 10.074, 22.059], [7.418, 4.822, 22.344], [4.81, 0.751, 19.047], [2.167, 1.323, 22.347], [10.315, 6.385, 19.941], [5.552, 3.071, 17.716], [7.417, 8.323, 22.344], [2.954, 10.126, 19.446], [5.264, 8.344, 15.215], [7.378, 1.433, 20.252], [3.583, 10.073, 21.863], [4.831, 6.571, 23.447], [6.304, 6.572, 22.056], [3.584, 6.575, 21.863], [9.906, 8.923, 16.777], [10.16, 8.309, 20.302], [0.726, 8.322, 23.871], [10.272, 1.687, 19.838], [2.44, 1.529, 20.156], [8.653, 2.941, 19.748], [4.999, 5.604, 19.198], [7.424, 4.675, 20.209], [0.726, 1.321, 23.871], [10.298, 4.268, 19.697], [5.976, 4.821, 23.869], [1.801, 8.411, 16.618], [4.386, 8.777, 18.626], [8.634, 4.52, 16.643], [5.548, 5.521, 15.276], [3.742, 6.625, 17.265], [8.363, 10.152, 16.471], [6.7, 1.276, 14.458], [1.971, 6.284, 12.485], [5.082, 3.093, 20.008], [1.805, 3.652, 16.078], [8.436, 3.007, 17.822], [4.648, 3.886, 13.712], [3.764, 8.481, 16.606], [3.104, 6.473, 19.348], [8.913, 6.364, 18.57], [9.653, 4.097, 12.619], [2.821, 4.2, 17.893], [0.632, 6.861, 14.712], [6.082, 9.868, 14.031], [9.764, 0.879, 16.106], [1.311, 2.147, 17.371], [6.201, 0.099, 16.87], [2.251, 4.85, 20.264], [4.111, 10.332, 13.905]]}, "run_times": ["melt and quench of 2 cells with the learned potential PET-MAD, 64 runs (166 atoms): 2,000 to 5,212 s each on 4 vCPUs (AMD EPYC, Intel Xeon).", "r²SCAN relaxation, 128 runs (166 atoms): 101 to 847 s each on 16 vCPUs (AMD EPYC, Intel Xeon).", "HSE06 single point, 4 runs (166 atoms): 490 to 643 s each on 16 vCPUs (AMD EPYC)."]}